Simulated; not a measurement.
{"formula": "Pd5InS", "space_group": "P4/mmm", "property": "plasma frequency and Fermi velocity", "method": {"name": "r²SCAN", "program": "The DFT code and BoltzTraP2 26.3.1", "known_error": "In our tests on 28 metals, its plasma frequencies missed the measured ones by 13% in the median and were mostly too high, most of all in the magnets Fe and FeSn, at 1.7 and 2.6 times the measured."}, "notes": ["BoltzTraP2 interpolated the bands from 1092 irreducible k-points. The sums over the Fermi surface are at 300 K, without spin–orbit coupling. The plasma frequency is Drude's, unscreened. All electrons are taken to have one mean free path λ, which isn't calculated. Correlations that make electrons heavier are left out."], "structure": {"cell": {"a": 3.996, "c": 6.929}, "sites": [["Pd", "1a", 0, 0, 0], ["Pd", "4i", 0, 0.5, 0.2906], ["In", "1c", 0.5, 0.5, 0], ["S", "1b", 0, 0, 0.5]], "relaxed_in": "r²SCAN", "starting_structure": "a calculated one from the Alexandria database"}, "values": {"plasma_frequency_eV": 3.21, "rms_fermi_velocity_1e5_m_per_s": 3.67, "resistivity_times_mean_free_path_1e-16_ohm_m2": 20.1, "lowest_plasma_frequency_eV": 3.09, "highest_plasma_frequency_eV": 3.42, "resistivity_times_mean_free_path_along_best_axis_1e-16_ohm_m2": 19.4, "resistivity_times_mean_free_path_along_worst_axis_1e-16_ohm_m2": 20.5}, "ground_state": {"method": "r²SCAN", "program": "dft", "energy_above_hull_meV_per_atom": 13, "magnetic_order": "none"}, "notes_on_the_results": {"notes": ["The plasma frequency is 3.09 eV in the ab plane and 3.42 along c, with a root mean square of 3.21. On their own k-mesh, these sums have 0.46 states per eV and atom at the Fermi level.", "The resistivity times λ is 20.5 × 10⁻¹⁶ Ω m² in the ab plane and 19.4 along c, with a harmonic mean of 20.1."]}, "run_times": {"this_property": ["r²SCAN single point with band energies, 2 runs (7 atoms, 384 k-points): 14 s (bands at 75 k-points) and 15 s (bands at 192 k-points) on 4 vCPUs (AMD EPYC).", "r²SCAN single point with band energies, 5 runs (7 atoms, 384 k-points): from 8 s to 15 s (both of those: bands at 320 k-points) on 16 vCPUs (AMD EPYC), summing to 56 s.", "BoltzTraP2, band interpolation and Boltzmann transport, 4 runs (7 atoms, 5 bands): from 4 s (75 irreducible k-points) to 9 s (1,092 irreducible k-points) on 4 vCPUs (AMD EPYC), summing to 22 s.", "Together these used 18 vCPU-minutes."]}}